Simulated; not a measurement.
{"formula": "C13H11Cl2CuN3OS", "space_group": "P-1", "property": "relaxed structure and formation energy", "method": {"name": "r²SCAN+rVV10", "program": "dft", "known_error": "On molecular and organic crystals with hydrogen in our tests, none with a Hubbard U, it put 14 formation energies 0.1 eV per atom below their measured enthalpies, and made volumes 5% too small, on average. Its competing phases and elements may have used any of our builds. Put on one zero, their energies agreed within 0.13 meV per atom in nine of ten, but about one magnetic run in fifty ended in another state."}, "notes": ["The hull is built from a list of measured and predicted phases of these elements, in the same method. Most of those were relaxed by a learned potential and then loosely by DFT, which in a few left the potential's cell as it was.", "In our tests the cohesive energies of 22 transition metals missed by 0.4 eV per atom on average, and a compound carries its elements' errors in proportion.", "The formation energy leaves out zero-point energy, which matters with so much hydrogen, and in our tests those of compounds rich in N–H bonds lay 0.06 to 0.19 eV per atom below their measured enthalpies.", "The cohesive energy is relative to free atoms, and not to free molecules.", "An organic compound can lie far above the hull and still keep, since its bonds change only over high barriers.", "The groups are judged by their atoms' distances, and leave out bonds to metals.", "A label such as C1 counts that element's sites, in the structure's order.", "The formation energy is relative to fcc Cu, graphite, O₂ molecules, N₂ molecules, H₂ molecules, orthorhombic S₈ and Cl₂ molecules.", "Our list of phases has no other structure of this formula, so none was compared.", "r²SCAN binds monovalent Cu in halides too weakly against divalent Cu and the metal, by 0.3 to 0.5 eV for each Cu atom in our tests against measurement. So it makes the real CuCl, CuBr and CuI unstable, and halides with less Cu too stable.", "Without a U, the gap in r²SCAN+rVV10 of a compound with moments on an open d shell can be several times too narrow.", "r²SCAN+rVV10 can choose the wrong magnetic order, or give one to a crystal that really has none."], "caution": "Some of these results are doubtful; see the notes after them.", "values": {"formation_energy_eV_per_atom": -0.15, "energy_above_hull_meV_per_atom": 259, "cohesive_energy_eV_per_atom": 4.93, "band_gap_eV": 0.9, "gap_is_direct": false, "least_direct_gap_eV": 0.92, "density_g_per_cm3": 1.84, "volume_Å3_per_atom": 11.07, "magnetic_order": "ferromagnetic", "kind_of_order_is_decided_in_this_method": false, "net_moment_μB_per_formula_unit": 1.0, "covalent_groups_of_non_metals_per_formula_unit": {"C13H11N3OS": 1}, "dimensions_of_bonding": 0, "is_polar": false, "nearest_neighbours_Å": {"N–H": 1.02, "C–H": 1.08, "C–O": 1.23, "C–N": 1.33, "C–C": 1.38, "C–S": 1.71, "Cu–N": 2.04, "Cu–Cl": 2.21}, "neighbours": {"Cu": "1 N at 2.04 Å, 2 Cl at 2.21 and 2.22 Å and 1 S at 2.28 Å [CuNCl₂S, with angles of 93 to 136°]", "C1, C2, C3, C4, C5, C10, C11 and C12": "1 H at 1.08 Å and 2 C at 1.38 to 1.40 Å (C–C–C 118 to 120°)", "C6": "2 N at 1.33 and 1.36 Å (118° apart) and 1 S at 1.71 Å", "C7": "2 N at 1.34 and 1.41 Å and 1 C at 1.39 Å", "C8": "3 C (2 at 1.40 and 1 at 1.48 Å)", "C9": "1 O at 1.23 Å, 1 N at 1.40 Å and 1 C at 1.48 Å", "C13": "1 H at 1.08 Å, 1 N at 1.34 Å and 1 C at 1.38 Å (N–C–C 123°)", "O": "1 C at 1.23 Å", "N1 and N2": "1 H at 1.02 to 1.03 Å and 2 C at 1.33 to 1.41 Å (C–N–C 124 to 126°)", "N3": "2 C at 1.34 Å (118° apart) and 1 Cu at 2.04 Å", "H1, H2, H3, H4, H6, H7, H9, H10 and H11": "1 C at 1.08 Å", "H5": "1 N at 1.02 Å, facing 1 Cl at 2.22 Å (N–H···Cl 165°)", "H8": "1 N at 1.03 Å, facing 1 O at 1.77 Å (N–H···O 133°)", "S": "1 C at 1.71 Å and 1 Cu at 2.28 Å (C–S–Cu 114°)", "Cl1 and Cl2": "1 Cu at 2.21 to 2.22 Å"}, "lowest_mixture_of_other_formulas": [{"formula": "C", "share_of_atoms": 0.391}, {"formula": "NH4Cl", "space_group": "P-43m", "share_of_atoms": 0.375, "formation_energy_eV_per_atom": -0.706, "structure_is_from": "the Materials Project"}, {"formula": "NH4CH2O2N", "space_group": "Ibam", "share_of_atoms": 0.172, "formation_energy_eV_per_atom": -0.731, "structure_is_from": "the Materials Project"}, {"formula": "CuS", "space_group": "R-3m", "share_of_atoms": 0.062, "formation_energy_eV_per_atom": -0.291, "structure_is_from": "our own calculations"}], "energy_above_that_mixture_meV_per_atom": 259}, "structure": {"cell": {"a": 7.615, "b": 9.152, "c": 11.239, "alpha": 108.93, "beta": 91.65, "gamma": 105.39}, "sites": [["Cu", "2i", 0.3332, 0.2449, 0.1125], ["C", "2i", 0.0478, 0.4954, 0.7037], ["C", "2i", 0.0889, 0.5873, 0.8313], ["C", "2i", 0.2252, 0.0037, 0.4731], ["C", "2i", 0.2082, 0.0543, 0.6016], ["C", "2i", 0.1868, 0.4506, 0.637], ["C", "2i", 0.2812, 0.8577, 0.0814], ["C", "2i", 0.2699, 0.6378, 0.8861], ["C", "2i", 0.2921, 0.8719, 0.419], ["C", "2i", 0.3138, 0.8092, 0.2831], ["C", "2i", 0.2554, -0.0264, 0.6769], ["C", "2i", 0.3404, 0.7915, 0.496], ["C", "2i", 0.3215, 0.842, 0.6238], ["C", "2i", 0.3642, 0.5082, 0.6986], ["O", "2i", 0.349, 0.6809, 0.2357], ["N", "2i", 0.2893, 0.902, 0.2101], ["N", "2i", 0.3144, 0.7189, 0.0184], ["N", "2i", 0.4074, 0.6053, 0.8205], ["H", "2i", 0.0161, 0.3811, 0.1109], ["H", "2i", 0.0917, 0.5418, 0.3416], ["H", "2i", 0.1846, 0.0678, 0.4166], ["H", "2i", 0.1574, 0.157, 0.6437], ["H", "2i", 0.27, 1.0125, 0.2536], ["H", "2i", 0.1603, 0.3752, 0.5377], ["H", "2i", 0.2416, 0.0144, 0.777], ["H", "2i", 0.3514, 0.6578, 0.073], ["H", "2i", 0.3941, 0.6905, 0.4543], ["H", "2i", 0.3612, 0.7807, 0.6831], ["H", "2i", 0.5212, 0.5174, 0.3499], ["S", "2i", 0.2304, 0.9742, 1.0014], ["Cl", "2i", 0.2383, 0.2583, 0.2994], ["Cl", "2i", 0.2545, 0.3102, 0.9499]], "relaxed_in": "r²SCAN+rVV10", "before_relaxation": {"source": "a measured one from the Crystallography Open Database", "space_group": "P-1", "cell": {"a": 7.751, "b": 9.674, "c": 11.085, "alpha": 108.18, "beta": 97.63, "gamma": 102.76}, "sites": [["Cu", "2i", 0.1418, 0.1412, 0.0777], ["C", "2i", 0.082, 0.4889, 0.6678], ["C", "2i", 0.0854, 0.5641, 0.7966], ["C", "2i", 0.2225, 0.0044, 0.4753], ["C", "2i", 0.229, 0.0662, 0.606], ["C", "2i", 0.234, 0.4586, 0.6288], ["C", "2i", 0.2386, 0.8193, 0.0721], ["C", "2i", 0.2464, 0.6123, 0.8863], ["C", "2i", 0.2793, 0.8737, 0.4288], ["C", "2i", 0.2798, 0.7985, 0.2895], ["C", "2i", 0.289, 0.0016, 0.6916], ["C", "2i", 0.3409, 0.8104, 0.5168], ["C", "2i", 0.343, 0.8723, 0.6466], ["C", "2i", 0.3946, 0.511, 0.7228], ["O", "2i", 0.3063, 0.6732, 0.2504], ["N", "2i", 0.2444, 0.872, 0.203], ["N", "2i", 0.2649, 0.6831, 0.0205], ["N", "2i", 0.398, 0.5864, 0.8477], ["H", "2i", 0.0223, 0.4178, 0.1766], ["H", "2i", 0.029, 0.5428, 0.3946], ["H", "2i", 0.1779, 0.049, 0.4168], ["H", "2i", 0.1905, 0.1552, 0.6371], ["H", "2i", 0.2132, 0.9691, 0.2264], ["H", "2i", 0.2307, 0.404, 0.5403], ["H", "2i", 0.2909, 0.0463, 0.7814], ["H", "2i", 0.2998, 0.6315, 0.0783], ["H", "2i", 0.3807, 0.7216, 0.4862], ["H", "2i", 0.3835, 0.8273, 0.7054], ["H", "2i", 0.4958, 0.506, 0.3015], ["S", "2i", 0.2091, 0.9241, 0.978], ["Cl", "2i", 0.2211, 0.2441, 0.2971], ["Cl", "2i", 0.2265, 0.3143, 0.9744]]}}, "measured": ["The calculation began from the structure of COD 7050982 (Li et al., New Journal of Chemistry, 2002, doi:10.1039/b206257g)."], "notes_on_the_results": {"notes": ["DFT reaches this structure both by itself and after a learned potential has taken the relaxation's first steps. No distortion of lower symmetry was looked for, except any that an order of spins or orbitals brings, so the crystal may be unstable against one.", "Another state ties with parallel spins, which are shown by convention.", "The lowest orders that were compared lie within 1 meV per magnetic atom of each other, so in this method the crystal would order only below about 10 K, if at all, unless other pairs of spins couple more strongly.", "The crystal's relaxation moved far from the starting structure.", "Its volume ends 6% smaller than in the measured structure from which it began. The calculation leaves out thermal and zero-point expansion.", "The strongest bonds, judged by their lengths, form separate Cu₂C₂₆O₂N₆H₂₂S₂Cl₄ groups, and the shortest contact between those is H–H at 2.12 Å. Between atoms other than H it is C–O at 3.23 Å.", "The CuS in the mixture lies 8 meV per atom below a measured form, which is in space group P6_3/mmc (COD 9009723).", "The magnetic order is undecided, since the lowest states are too close to rank with confidence.", "The gap depends on the order: in r²SCAN+rVV10 and on the same k-points, another state, with opposed spins and no net moment, has a gap that is 0.10 eV wider.", "The band gap is indirect, from Γ to a point near k = (0.17, −0.45, 0.59). Both edges of the gap belong to the minority spin. The least direct gap within one spin lies at the zone-boundary point k = (0, 0.5, 0). Here k is in the reciprocal axes of the conventional cell."]}, "run_times": {"relaxation_and_ground_state": ["The learned potential PET-MAD, first guess at the structure, which DFT may not use (64 atoms): 67 s on 4 vCPUs (AMD EPYC).", "r²SCAN+rVV10 single point, 33 runs: from 12 s (64 atoms, 24 k-points, light settings) to 2.4 min (64 atoms, 64 k-points, spin-polarised) on 16 vCPUs (Intel Xeon), summing to 28 min.", "r²SCAN+rVV10 relaxation, 9 runs (spin-polarised): from 32 s (64 atoms, 18 k-points, 2 steps) to 18 min (128 atoms, 36 k-points, 25 steps) on 16 vCPUs (Intel Xeon), summing to 39 min.", "r²SCAN+rVV10 single point with band energies, 2 runs (64 atoms, 64 k-points, spin-polarised): 2.3 min (bands at 38 k-points) and 2.6 min (bands at 100 k-points) on 16 vCPUs (Intel Xeon).", "Together these used 19 vCPU-hours."]}}